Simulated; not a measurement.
{"formula": "CdCN2", "space_group": "R-3m", "property": "spin–orbit splittings at the band edges", "method": {"name": "r²SCAN with spin–orbit coupling", "program": "dft", "known_error": "In our tests on 11 semiconductors with no atom heavier than tellurium, r²SCAN's split-off energies were typically 5% under the measured ones (in Carrier and Wei, arXiv:cond-mat/0403409), while its gaps are usually too narrow, and its spin splittings have had only one test against measurement (Sakano et al., arXiv:1205.3005)."}, "notes": ["The bands, and so the gap, were made self-consistent with spin–orbit coupling, with no atom moved.", "The crystal has an inversion, which with time reversal keeps every level twofold, so no band's spins are split.", "The remaining notes are on the crystal's structure and ground state.", "The gap in r²SCAN is typically 20 to 30% too narrow, by our tests."], "structure": {"cell": {"a": 3.547, "c": 14.548}, "sites": [["Cd", "3a", 0, 0, 0], ["C", "3b", 0, 0, 0.5], ["N", "6c", 0, 0, 0.4156]], "relaxed_in": "r²SCAN", "starting_structure": "a measured one from the Crystallography Open Database"}, "values": {"r²SCAN_gap_without_the_coupling_eV": 2.78, "r²SCAN_gap_with_the_coupling_eV": 2.77, "valence_top_at": "Γ", "conduction_bottom_at": "Γ", "valence_spin_splitting_meV": 0, "valence_spin_splitting_coefficient_α_eV_Å": 0, "conduction_spin_splitting_meV": 0, "conduction_spin_splitting_coefficient_α_eV_Å": 0}, "ground_state": {"method": "r²SCAN", "program": "dft", "energy_above_hull_meV_per_atom": 0, "magnetic_order": "none"}, "notes_on_the_results": {"notes": ["Without the coupling, neither edge is a threefold level that lies clear of the other bands, so no split-off energy is given."]}, "run_times": {"this_property": ["r²SCAN+SOC single point with band energies (4 atoms, 196 k-points, with a search for the band edges): 19 s on 4 vCPUs (AMD EPYC)."]}}